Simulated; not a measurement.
{"formula": "Ti2Se3", "space_group": "R-3", "property": "magnetic ordering temperature, exchange couplings and magnons", "method": {"name": "r²SCAN linear response, with a classical Monte Carlo", "program": "The DFT code and UppASD 6.0.2"}, "notes": ["The spins are turned slightly, with all the electrons free to relax, and the energy is mapped on E = −Σ J e·e over pairs of unit vectors, so a positive J favours parallel spins.", "The Curie–Weiss temperature is much rougher than an ordering temperature, and can have the wrong sign where couplings compete.", "A coupling's neighbours are the number of such pairs that an atom of its first site has, on average.", "An element's sites are numbered as they come in the structure.", "The remaining notes are on the crystal's structure and ground state.", "Without a U, r²SCAN can turn an insulating sulfide or selenide with moments into a metal, as r²SCAN did GaV₄S₈ in our tests, though most such metals had no gap in HSE06 either.", "r²SCAN can give a metal moments that are too large, or that the real one lacks, and can choose the wrong order."], "caution": "Some of these results are doubtful; see the notes after them.", "structure": {"cell": {"a": 6.298, "c": 17.931}, "sites": [["Ti", "3a", 0, 0, 0], ["Ti", "3b", 0, 0, 0.5], ["Ti", "6c", 0, 0, 0.163], ["Se", "18f", 0.0007, 0.3375, 0.9181]], "relaxed_in": "r²SCAN", "starting_structure": "a calculated one from the Alexandria database"}, "values": {"curie_temperature_K": 73, "mean_field_temperature_K": 111, "curie_weiss_temperature_K": 79, "model_keeps_the_order": true, "magnon_bandwidth_meV": 243, "mean_spins_with_what_they_induce_μB": {"Ti2": 0.98, "Ti3": 0.29}, "chief_couplings": [{"pair": "Ti2–Ti3", "distance_Å": 3.64, "neighbours": 6, "J_meV": 4.43}, {"pair": "Ti2–Ti3", "distance_Å": 6.04, "neighbours": 2, "J_meV": 3.68}, {"pair": "Ti2–Ti3", "distance_Å": 6.94, "neighbours": 6, "J_meV": 1.78}, {"pair": "Ti3–Ti3", "distance_Å": 3.64, "neighbours": 3, "J_meV": 0.82}, {"pair": "Ti3–Ti3", "distance_Å": 5.84, "neighbours": 1, "J_meV": -3.62}, {"pair": "Ti2–Ti2", "distance_Å": 6.3, "neighbours": 6, "J_meV": -1.82}, {"pair": "Ti2–Ti2", "distance_Å": 7.0, "neighbours": 6, "J_meV": 2.38}]}, "ground_state": {"method": "r²SCAN", "program": "dft", "energy_above_hull_meV_per_atom": 3, "magnetic_order": "ferromagnetic", "kind_of_order_is_decided_in_this_method": false}, "notes_on_the_results": {"notes": ["In this calculation it is a metal.", "All of one atom's couplings add up to: Ti2 +42.8, Ti3 +18.2 meV. The model fades them out between 12 and 24 Å, and each sum is of the faded ones, though the chief couplings are given whole.", "In the model this order is stable against every small turn, so no spiral, canting or other order lies lower.", "Moments this small change their size as they turn, which the model leaves out, so the temperatures may be wrong by a factor of two or more. Couplings that oppose this order cancel 43% of those that favour it. The Monte Carlo's figure is sensitive to errors in that share.", "The magnons are from linear spin-wave theory without anisotropy, and the stiffness D of ħω = Dq² is 483 meV Å², the geometric mean of three principal values that run from 390 to 740. That is an exchange stiffness A of 1.5 pJ/m. But the long waves depend too much on distant couplings for that to be given as a value. The higher magnons would be broadened by the electrons' spin flips. The model holds these small moments at a fixed size, so its magnons may be far off.", "The response is on a k-mesh of 448 points, with a smearing of 0.1 eV.", "A metal's distant couplings converge slowly. In our test on 142 metals of up to 16 atoms, by the force theorem, a k-mesh 1.5 times as fine, with the couplings faded out by 36 Å, changed the mean-field temperature by a median 1%. It changed those stiffnesses and magnon speeds that we would give as values by a median 3%, and one in ten by over 14%, and it reversed the order's stability against small turns in 9 of the metals.", "The remaining notes are on the crystal's structure and ground state.", "The magnetic order is undecided, since the lowest states are too close to rank with confidence."]}, "run_times": {"this_property": ["r²SCAN single point (10 atoms, 81 k-points, spin-polarised, light settings): 9 s on 4 vCPUs (AMD EPYC).", "r²SCAN single point with exchange couplings (10 atoms, 448 k-points, spin-polarised): 10 min on 16 vCPUs (Intel Xeon).", "UppASD, classical Heisenberg Monte Carlo temperature scan with the model's ground state and spin waves (3 spins and 1,275 couplings per cell, supercells of some thousands of spins): 6.4 min on 2 vCPUs (AMD EPYC).", "Together these used 3.0 vCPU-hours."]}}